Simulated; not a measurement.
{"series": "The intrinsic stacking fault on (1 1 1) in fcc Cu, by biaxial strain", "what_changes": "the biaxial strain", "about": "These values are gathered from the members' own records, and the series may have further members that aren't given here. A pair of members is compared in the methods that have both. The methods disagree on it if two put it in opposite orders, each by more than any stated margin, and it's otherwise too close to tell if one is within that margin. Signs are counted likewise. A percentage is null where the mean size is within the margin. Agreement between methods doesn't show that they're right.", "quantities": [{"quantity": "the fault's energy, in mJ/m²", "methods_and_checks": [{"for": ["−2% of biaxial strain", "+2% of biaxial strain"], "about": "r²SCAN relaxed a member in the DFT code, with plane waves and PAW, and any other functional is a single point on that structure, scaled to its own volume but for HSE06 and TASK. The strain lies in the fault's plane, and the crystal is free along the normal. Against measured intrinsic faults in eight fcc metals, three of them from compilations, the median error was 7% (11 mJ/m²) in r²SCAN, 9% in PBEsol and 21% in RPBE. Other stackings weren't checked, nor any hcp metal but Co. The effect of strain or of carriers hasn't been checked against measurements."}, {"for": ["none"], "about": "r²SCAN relaxed a member in the DFT code, with plane waves and PAW, and any other functional is a single point on that structure, scaled to its own volume but for HSE06 and TASK. Against measured intrinsic faults in eight fcc metals, three of them from compilations, the median error was 7% (11 mJ/m²) in r²SCAN, 9% in PBEsol and 21% in RPBE. Other stackings weren't checked, nor any hcp metal but Co."}], "members": [{"member": "−2% of biaxial strain", "r2SCAN": 43.8, "PBEsol": 39.6, "RPBE": 34.8, "LDA": 41.4}, {"member": "none", "r2SCAN": 50.4, "PBEsol": 47.0, "RPBE": 39.7, "LDA": 50.2}, {"member": "+2% of biaxial strain", "r2SCAN": 56.2, "PBEsol": 54.3, "RPBE": 44.1, "LDA": 59.1}], "agreement": {"margin": 2.0, "all methods": {"on_each_member's_sign": {"agree": 3, "disagree": 0}, "on_each_pair's_order": {"agree": 3, "disagree": 0}}, "PBEsol against r2SCAN": {"on_each_member's_sign": {"agree": 3, "disagree": 0}, "on_each_pair's_order": {"agree": 3, "disagree": 0}, "mean_difference": -3.17, "mean_absolute_difference_as_percent_of_the_mean_size": 6.3, "mean_absolute_difference_in_changes_between_members_as_percent_of_their_mean_size": 18.5}, "RPBE against r2SCAN": {"on_each_member's_sign": {"agree": 3, "disagree": 0}, "on_each_pair's_order": {"agree": 3, "disagree": 0}, "mean_difference": -10.6, "mean_absolute_difference_as_percent_of_the_mean_size": 21.1, "mean_absolute_difference_in_changes_between_members_as_percent_of_their_mean_size": 25.0}, "LDA against r2SCAN": {"on_each_member's_sign": {"agree": 3, "disagree": 0}, "on_each_pair's_order": {"agree": 3, "disagree": 0}, "mean_difference": 0.1, "mean_absolute_difference_as_percent_of_the_mean_size": 3.7, "mean_absolute_difference_in_changes_between_members_as_percent_of_their_mean_size": 42.7}}}]}